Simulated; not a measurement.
{"formula": "BaSn2O3", "space_group": "C2/c", "property": "point defect", "of": {"defect": "In on Sn's site"}, "method": {"name": "HSE06 supercell at one k-point, with the atoms held where r²SCAN left them after a search in PBEsol, and corrected for its size", "program": "VASP 6.6.1, with our DFT code for the band gap and the permittivities, and pydefect 0.10.1 for the correction"}, "notes": ["VASP then ran HSE06 on three of the defect's structures and on the perfect cell, with the atoms held. Those are the states that were stable in r²SCAN or might become so, and the hybrid hasn't tested any other charge. The valence-band top is the perfect cell's highest level, moved by r²SCAN's step from its k-point to the true top, and the gap of 1.7 eV is HSE06's by our DFT code. These values leave out spin–orbit coupling, which hardly changes the ground state's gap.", "Only the nearest neighbours are listed, so longer bonds may be left out.", "The remaining notes are on the crystal's structure and ground state.", "The gap in r²SCAN is typically 20 to 30% too narrow, by our tests."], "caution": "Some of these results are doubtful; see the notes after them.", "structure": {"cell": {"a": 5.69, "b": 10.822, "c": 8.15, "beta": 90.79}, "sites": [["Ba", "4e", 0, 0.0126, 0.25], ["Sn", "8f", 0.0063, 0.3238, 0.5065], ["O", "4e", 0, 0.6283, 0.25], ["O", "8f", 0.1341, 0.1419, 0.5191]], "relaxed_in": "r²SCAN", "starting_structure": "a calculated one from the Open Quantum Materials Database"}, "values": {"host_band_gap_eV": 1.73, "stable_charges": [0, -1], "further_charges_may_be_stable": true, "transition_levels": [{"charges": "0/-1", "above_valence_band_eV": 0.65, "below_conduction_band_eV": 1.08}]}, "ground_state": {"method": "r²SCAN", "program": "our DFT code", "energy_above_hull_meV_per_atom": 83, "magnetic_order": "none"}, "notes_on_the_results": {"notes": ["Charges from +1 to −1 were calculated, in a supercell of 48 atoms whose images lie 10.2 Å apart. There, at one mean-value k-point, away from Γ, VASP relaxed ten defect structures with PBEsol, and then, with r²SCAN, the best at each charge that the defect held. A relaxation stops, often at its first step in the second functional, once it is predicted to gain under 4 meV more in the first or 8 meV in the second, and that gain is counted. One that runs out of steps may have up to 50 meV left. The size correction (after Kumagai and Oba) uses a static permittivity of 11 to 32 by axis. Of two sites it is on the one that is lowest at a charge of −1, by 0.03 eV in PBEsol. Its other charges were started only there, and on another site its levels may differ.", "A carrier is widely spread in the hybrid. In so small a cell its exchange with itself and the size correction then make its level too deep, so that isn't settled.", "A charge of +1 isn't counted, since its last carriers are probably the band's own, which only so small a cell holds near the defect.", "As the Fermi level rises through the gap, the defect's charge seems to go from +1 to 0, then −1. (+1/0) isn't settled, and came out 0.24 eV above the valence-band top and 1.48 eV below the conduction-band bottom. (0/−1) lies 0.65 eV above the valence-band top and 1.08 eV below the conduction-band bottom.", "Counting from the valence-band top, the study from r²SCAN's energies, in the same gap, has (0/−1) at 0.63 eV.", "At a charge of −1, it has 3 O at 2.23 to 2.26 Å, where Sn had 3 O at 2.05 to 2.10 Å. At a charge of 0, with one unpaired electron and 32% of the atoms' spin on one In, it has 3 O at 2.12 to 2.16 Å, where Sn had 3 O at 2.05 to 2.10 Å. At a charge of +1, it has 3 O at 2.08 to 2.13 Å, where Sn had 3 O at 2.05 to 2.10 Å, and lies 0.3 Å off the site.", "At a charge of +1 a carrier has a wide orbital, which in so small a cell gains up to 0.13 eV too much by exchange with itself, so it may be bound that much less.", "The remaining notes are on the crystal's structure and ground state.", "The crystal's relaxation began in space group P-1 with 12 atoms in the primitive cell, and ended within 0.03 Å of the higher symmetry of space group C2/c."], "on_the_method": {"known_error": "Twenty donors' levels were 0.13 eV from measured ones on average, but the eight deeper than 0.1 eV were 0.3 off and the worst 1.2."}}, "run_times": {"this_property": ["Our DFT code, r²SCAN single point (12 atoms, 48 k-points): 12 s on 4 vCPUs (AMD EPYC).", "Our DFT code, r²SCAN single point (12 atoms, 168 k-points): 12 s on 16 vCPUs (AMD EPYC).", "Our DFT code, HSE06 single point with band energies (12 atoms, 75 k-points, bands at 6 k-points): 6.8 min on 16 vCPUs (AMD EPYC).", "Our DFT code, r²SCAN single point with band energies (12 atoms, 80 k-points, bands at 4 k-points): 19 s on 4 vCPUs (AMD EPYC).", "Our DFT code, r²SCAN DFPT Γ-point phonons, permittivity and Born charges with their ground state (12 atoms, 75 k-points, further k-points of its own for the field's response): 69 s on 16 vCPUs (AMD EPYC).", "Our DFT code, r²SCAN DFPT Γ-point phonons with their ground state (12 atoms, 252 k-points): 1.8 min on 16 vCPUs (AMD EPYC).", "pydefect, finite-size charge corrections, 12 runs: 2 to 4 s each on 4 vCPUs (AMD EPYC), summing to 27 s.", "Its runs, timed or not, include those on the perfect crystal, and the semilocal search for the defect's structures."]}}